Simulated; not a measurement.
{"formula": "Bi4Ta2O11", "space_group": "P-1", "property": "refractive index and optical absorption", "method": {"name": "r²SCAN by independent particles, moved to HSE06's gap, without excitons, local fields, phonons or spin–orbit coupling", "program": "dft", "known_error": "In our tests on 54 crystals with direct gaps over 1.2 eV, it missed the refractive index measured below the gap by 3% on average, while Abbe numbers were about a quarter too high, and absorption near the edge was often only half the measured."}, "notes": ["If p, d or f levels of Bi form a band edge, spin–orbit coupling mixes them, which can brighten a weak or forbidden transition, though not one that parity forbids, and can shrink the spread between polarisations.", "The onsets share the error of HSE06's gap. In our tests on 35 oxides of early transition metals to which it gave over 4 eV, HSE06's gap was always wider than the measured one, mostly an edge of absorption, by 1.0 eV on average.", "The remaining notes are on the crystal's structure and ground state.", "With spin–orbit coupling a gap in r²SCAN is usually too narrow, so it needn't be nearer the real one than the gap without."], "caution": "Some of these results are doubtful; see the notes after them.", "structure": {"cell": {"a": 6.613, "b": 7.668, "c": 9.942, "alpha": 79.01, "beta": 89.57, "gamma": 89.87}, "sites": [["Bi", "2i", 0.0679, 0.0488, 0.3169], ["Bi", "2i", 0.1096, 0.5459, 0.3317], ["Bi", "2i", 0.2491, 0.8732, 0.023], ["Bi", "2i", 0.2644, 0.3749, 0.0196], ["Ta", "2i", 0.4105, 0.2024, 0.6906], ["Ta", "2i", 0.4155, 0.703, 0.6865], ["O", "2i", 0.0408, 0.0875, 0.1049], ["O", "2i", 0.0947, 0.6131, 0.118], ["O", "2i", 0.1316, 0.2576, 0.651], ["O", "2i", 0.1315, 0.6565, 0.673], ["O", "2i", 0.2832, 0.2691, 0.2623], ["O", "2i", 0.2862, 0.8542, 0.2629], ["O", "2i", 0.3428, 0.9464, 0.713], ["O", "2i", 0.3884, 0.1754, 0.8947], ["O", "2i", 0.4123, 0.6335, 0.9014], ["O", "2i", 0.4821, 0.4537, 0.685], ["O", "2i", 0.4941, 0.7823, 0.4998]], "relaxed_in": "r²SCAN", "starting_structure": "a calculated one from the Materials Project"}, "values": {"refractive_index_at_long_wavelengths": 2.31, "electronic_permittivity": 5.35, "refractive_index_at_589_nm": 2.4, "refractive_index_at_589_nm_by_polarisation": {"at 40° from c": 2.38, "at 7° from b": 2.4, "at 41° from a": 2.42}, "birefringence_at_long_wavelengths": 0.038, "birefringence_at_589_nm": 0.04, "abbe_number": 21, "onset_of_direct_absorption_at_1_per_μm_eV": 4.17, "onset_above_band_gap_eV": 0.11, "onset_of_direct_absorption_at_10_per_μm_eV": 4.38, "direct_absorption_at_589_nm_per_μm": 0, "efficiency_of_an_ideal_solar_cell_0.5_μm_thick_by_direct_absorption_percent": 0.0}, "ground_state": {"method": "r²SCAN", "program": "dft", "energy_above_hull_meV_per_atom": 0, "magnetic_order": "none"}, "notes_on_the_results": {"notes": ["Every transition is moved up by 0.77 eV, which makes the least direct gap 4.08 eV, as in HSE06. That is also its band gap, to within 0.02 eV.", "The transition across r²SCAN's least direct gap, at Γ, is forbidden or nearly so: its Kane energy 2|p|²/m is under 0.01 eV. The first transition at that point whose mean Kane energy is 1 eV or more lies 0.27 eV higher.", "Some polarisation reaches 1 per μm at 4.11 eV, and at 4.23 eV all of them do, a spread of 0.11 eV. The first polarisation lies at 30° from b and the last at 13° from a, 87° apart.", "Up to 11 eV, the mean ε₂, smoothed, has a peak of 9.5 at 5.9 eV.", "Spin–orbit coupling, which is left out, narrows the least direct gap by 0.39 eV, and may move the onsets by as much.", "The remaining notes are on the crystal's structure and ground state.", "The ground state's band edges weren't searched for again with spin–orbit coupling, so its gap with that may be too wide.", "Without spin–orbit coupling, a wide gap in r²SCAN of an oxide of Bi is typically within about 10% of the measured edge of absorption."]}, "run_times": {"this_property": ["HSE06 single point with band energies (34 atoms, 18 k-points, bands at 2 k-points): 86 s on 16 vCPUs (Intel Xeon).", "r²SCAN single point with independent-particle optics, 2 runs (34 atoms, 36 k-points): 27 s (1 k-point for the optics, 74 empty bands) and 14 min (125 empty bands) on 16 vCPUs (AMD EPYC).", "Together these used 4.1 vCPU-hours."]}}